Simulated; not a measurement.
{"series": "Core levels after a step on bare Cu(111): a precursor of Si dissociates at its bond to H", "what_changes": "the rest of the precursor", "about": "These values are gathered from the members' own records, and the series may have further members that aren't given here. A pair of members is compared in the methods that have both. The methods disagree on it if two put it in opposite orders, each by more than any stated margin, and it's otherwise too close to tell if one is within that margin. Signs are counted likewise. A percentage is null where the mean size is within the margin. Agreement between methods doesn't show that they're right.", "quantities": [{"quantity": "Si 2p3/2 binding energy from the Fermi level, in eV", "methods_and_checks": ["Plane-wave PAW DFT in VASP 6.6.1, as the difference of total energies with and without a core hole, corrected on a surface for the hole's periodic images. Each functional takes the same structure, which r²SCAN+rVV10 in our DFT code relaxed, mostly from a learned potential's proposal. Each element's binding energies are tied to one measured line, so the functionals' agreement on their size shows little, and it's their changes between members that test them. The runs have a frozen core, and on our test molecules r²SCAN's 2p shifts of Al, Si, P and S were on average 6 to 7% larger than all-electron PySCF's, by up to 0.6 eV, and some metals' were off by as large a share or more. A small shift whose initial- and final-state parts nearly cancel can be off by a larger one. A member with unlike atoms of an element gives the sort that its note names. Unless the quantity names an element, that atom can be of another element from one member to the next, as the one that binds comes first. Outside metals each face has its own zero, its vacuum level, so a change of binding energy between faces includes that of their potentials, and spectra wouldn't show it as it stands. Members can differ in their site and coverage, and their own records have the known errors."], "members": [{"member": "SiHMe₃", "note": "2p3/2 of Si in C3H9Si, bonded to 3 C, and to 3 Cu of the surface; its sort is unchecked against measurements", "r²SCAN": 99.51, "RPBE": 99.58, "PBEsol": 99.6}, {"member": "SiH₄", "note": "2p3/2 of Si in SiH3, bonded to 3 H, and to 3 Cu of the surface; its sort is unchecked against measurements", "r²SCAN": 99.58, "RPBE": 99.65, "PBEsol": 99.65}], "agreement": {"margin": 0.1, "all methods": {"on_each_member's_sign": {"agree": 2, "disagree": 0}, "on_each_pair's_order": {"agree": 0, "disagree": 0, "too_close_to_tell": 1}}, "RPBE against r²SCAN": {"on_each_member's_sign": {"agree": 2, "disagree": 0}, "on_each_pair's_order": {"agree": 0, "disagree": 0, "too_close_to_tell": 1}, "mean_difference": 0.07, "mean_absolute_difference_as_percent_of_the_mean_size": 0.1, "mean_absolute_difference_in_changes_between_members_as_percent_of_their_mean_size": null}, "PBEsol against r²SCAN": {"on_each_member's_sign": {"agree": 2, "disagree": 0}, "on_each_pair's_order": {"agree": 0, "disagree": 0, "too_close_to_tell": 1}, "mean_difference": 0.08, "mean_absolute_difference_as_percent_of_the_mean_size": 0.1, "mean_absolute_difference_in_changes_between_members_as_percent_of_their_mean_size": null}}}, {"quantity": "shift from the substrate's own line, of a surface atom that the species has changed, in eV", "methods_and_checks": ["Plane-wave PAW DFT in VASP 6.6.1, as the difference of total energies with and without a core hole, corrected on a surface for the hole's periodic images. Each functional takes the same structure, which r²SCAN+rVV10 in our DFT code relaxed, mostly from a learned potential's proposal. Each element's binding energies are tied to one measured line, so the functionals' agreement on their size shows little, and it's their changes between members that test them. The runs have a frozen core, and on our test molecules r²SCAN's 2p shifts of Al, Si, P and S were on average 6 to 7% larger than all-electron PySCF's, by up to 0.6 eV, and some metals' were off by as large a share or more. A small shift whose initial- and final-state parts nearly cancel can be off by a larger one. A member with unlike atoms of an element gives the sort that its note names. Unless the quantity names an element, that atom can be of another element from one member to the next, as the one that binds comes first. Outside metals each face has its own zero, its vacuum level, so a change of binding energy between faces includes that of their potentials, and spectra wouldn't show it as it stands. Members can differ in their site and coverage, and their own records have the known errors."], "members": [{"member": "SiHMe₃", "note": "2p3/2 of surface Cu bonded to 9 Cu, and to Si of the species; its sort is unchecked against measurements", "r²SCAN": -0.08, "RPBE": -0.08, "PBEsol": -0.08}, {"member": "SiH₄", "note": "2p3/2 of surface Cu bonded to H and 9 Cu, and to Si of the species; its sort is unchecked against measurements", "r²SCAN": 0.12, "RPBE": 0.12, "PBEsol": 0.14}], "agreement": {"margin": 0.1, "all methods": {"on_each_member's_sign": {"agree": 1, "disagree": 0, "too_close_to_tell": 1}, "on_each_pair's_order": {"agree": 1, "disagree": 0}}, "RPBE against r²SCAN": {"on_each_member's_sign": {"agree": 1, "disagree": 0, "too_close_to_tell": 1}, "on_each_pair's_order": {"agree": 1, "disagree": 0}, "mean_difference": 0.0, "mean_absolute_difference_as_percent_of_the_mean_size": null, "mean_absolute_difference_in_changes_between_members_as_percent_of_their_mean_size": 0.0}, "PBEsol against r²SCAN": {"on_each_member's_sign": {"agree": 1, "disagree": 0, "too_close_to_tell": 1}, "on_each_pair's_order": {"agree": 1, "disagree": 0}, "mean_difference": 0.01, "mean_absolute_difference_as_percent_of_the_mean_size": null, "mean_absolute_difference_in_changes_between_members_as_percent_of_their_mean_size": 10.0}}}]}